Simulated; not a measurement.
{"formula": "MgSe", "space_group": "P6_3mc", "property": "core-level shift in X-ray photoemission", "of": {"line": "Mg 2p", "reference": "magnesium, in space group 194"}, "method": {"name": "r²SCAN without spin–orbit coupling, with a core electron taken out of one atom in a supercell of 72 atoms, and the valence electrons relaxed (ΔSCF). Our own script subtracts the reference crystal's result", "program": "VASP 6.6.1, with our DFT code and pydefect 0.10.1 for a charged supercell's images", "known_error": "In our tests on 31 lines of mostly covalent crystals with a gap and no oxygen or halogen, it missed the measured shifts by 0.3 eV on average, usually too high, and by about 0.9 in diamond, AlN and ZnS, while in ionic oxides most shifts were about 1 eV too high."}, "notes": ["The hole leaves the supercell charged. The screening part includes a correction of +0.39 eV for its periodic images, with the electrons' permittivity of 4.2 to 4.3 that our DFT code gives in r²SCAN.", "Counted from the valence band's top, as the known error's measurements of such crystals are too, a shift tells as much of that top as of the atom's charge. Counted from the Fermi level, as most spectra are, the line would lie higher by up to that top's real distance from the conduction band. The top is r²SCAN's, whose error differs between kinds of state, so a small shift between two crystals with unlike tops may be the functional's.", "A positive shift is a higher binding energy than the reference's. The initial-state part is from the level's depth in the ground state, and the screening part is positive where the hole is screened less well than in the reference. Satellites, vibrations and surfaces are left out.", "The level's depth is from the crystal's own cell, and the screening part from two runs of the supercell with the same settings, with the hole and without. There the hole's atom is a species of its own, and the others may have softer PAW files.", "The reference was calculated at its measured structure.", "The remaining notes are on the crystal's structure and ground state.", "A real form can lie above another if it is made at high pressure or temperature. DFT can also misrank two forms, as r²SCAN puts rutile above anatase, and hcp Co above bcc.", "The gap in r²SCAN+rVV10 is typically 20 to 30% too narrow, by our tests."], "structure": {"cell": {"a": 4.21, "c": 6.789}, "sites": [["Mg", "2b", "1/3", "2/3", 0], ["Se", "2b", "1/3", "2/3", 0.3789]], "relaxed_in": "r²SCAN+rVV10", "starting_structure": "a calculated one from the Materials Project"}, "values": {"binding_energy_from_the_valence_band_top_eV": 49.19, "binding_energy_shift_eV": -0.31, "initial_state_part_eV": -1.76, "screening_part_eV": 1.45, "counted_from": "the valence band's top", "reference_counted_from": "the Fermi level"}, "ground_state": {"method": "r²SCAN+rVV10", "program": "our DFT code", "energy_above_hull_meV_per_atom": 19, "magnetic_order": "none"}, "notes_on_the_results": {"notes": ["The remaining notes are on the crystal's structure and ground state.", "The crystal lies 19 meV per atom above another structure of this formula, a measured one (COD 9008673) in space group Fm-3m."]}, "run_times": {"this_property": ["Our DFT code, r²SCAN DFPT permittivity and Born charges with their ground state (4 atoms, 144 k-points, 144-point k-mesh for the density and further k-points of its own for the field's response): 18 s on 4 vCPUs (AMD EPYC).", "pydefect, image-charge correction: 3 s on 4 vCPUs (Intel Xeon).", "Its runs, timed or not, include those on its reference."]}}